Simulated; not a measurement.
{"material": "Fm-3m HfO₂(111) on monolayer WS₂", "what": "A dielectric film's permittivity, and the inverse capacitance of its ideal interface, calculated in r²SCAN+rVV10", "check_against_measurements": "The interface capacitance from this method failed its check against measurements, so it is only an ideal, abrupt interface's and shouldn't be taken for a real device's. On six measured capacitors it did worse than guessing, being about 60 m²/F too low for two of amorphous Al₂O₃, for which sapphire stood in, and from 7 too low to 9 too high for the others. The permittivities were far better than guessing, but also missed the bars that were set beforehand: the static one through a few crystals with soft modes, and the electronic one narrowly.", "cell": {"method": "Both lattices are from r²SCAN+rVV10 in VASP, and the channel is strained to fit the film. This is the pair's smallest fit, whose faces needn't be those that would grow. The learned potential PET-MAD, with D3's dispersion, relaxed 32 placings and chose the endings and how the two lie, on a thicker channel that was then cut to one layer. r²SCAN+rVV10 in our DFT code then relaxed the stack to 0.01 eV/Å, within any symmetry that it nearly had, and with the channel's furthest plane of atoms held where that potential left it. The DFT runs have no spin. It wasn't searched for unstable modes, and nothing tests whether the two would react.", "film": {"bulk_lattice_lengths_A": [5.038, 5.038, 5.038], "atoms": 168, "thickness_between_outer_atoms_A": 22.0, "plane_at_the_interface_before_relaxing": "7 O"}, "channel": {"bulk_lattice_lengths_A": [3.167, 3.167, 12.419], "atoms": 27, "thickness_between_outer_atoms_A": 3.2, "plane_at_the_interface_before_relaxing": "9 S", "strain_in_the_plane": "−0.8% and −0.8%"}, "shortest_distance_across": "3.08 Å, from the channel's S to the film's O"}, "warnings": ["The film meets the channel with a bare cut of its crystal, whose atoms lack neighbours. A real, passivated face may lie further off, and each Å of vacuum adds 11.3 m²/F."], "definitions": "The permittivity is along the film's normal. For a film of thickness t, 1/C per area is t/(ε ε₀) plus this one interface's inverse capacitance, and a capacitor's other interface adds its own. t counts from where the film would begin if all its atoms had the density of its middle, and each Å by which that plane is moved into the film adds 11.29/ε m²/F. A negative value only means that the film acts thinner than t. The added oxide thickness is the same quantity in Å of SiO₂. The channel's quantum capacitance is left out, and is a further term in series, which can be far larger. Here t counts from 2.26 Å above the channel's highest atom. Our DFT code's own output counts t from the input's dielectric_boundary, midway between the two sides, so it prints another value.", "with_relaxed_ions": {"method": "r²SCAN+rVV10, on 3×3 k-points with 0.026 eV of Fermi–Dirac smearing. A charged sheet over the film draws in 3×10¹² electrons per cm², and the values come from a straight line through the potential's change in the film. The ions relax in its field, at 0 K, with the film free along its normal and in shear but clamped in its plane. Constant forces cancel those that the first relaxation left.", "program": "Our DFT code (PAW, 500 eV)", "known_error": "The permittivity was a median of 4% from measurements at room temperature, on 39 crystals, but four of the five measured above 30 came out 18 to 110% too high. The inverse capacitance failed its check, and in trials on about 40 stacks a thicker film, a tighter relaxation or an electrode's finer k-mesh moved it by up to 0.8 m²/F, but for one that then fell into another structure.", "warnings": ["Some of these results are doubtful; see the notes after them."], "errors_from_the_lines_bend_and_any_leak_alone": {"permittivity": 0.2, "inverse_capacitance_m2_per_F": 0.02}, "static_permittivity": 34.1, "inverse_interface_capacitance_m2_per_F": 11.2, "added_oxide_thickness_A": 3.9, "notes_on_the_results": {"warnings": ["So high a permittivity rests on a soft mode, and is very sensitive to the lattice and the temperature."]}}, "with_frozen_ions": {"method": "r²SCAN+rVV10, on 3×3 k-points with 0.026 eV of Fermi–Dirac smearing. A charged sheet over the film draws in 3×10¹² electrons per cm², and the values come from a straight line through the potential's change in the film. The ions are frozen.", "program": "Our DFT code (PAW, 500 eV)", "known_error": "The permittivity was 5% too high on average, against 36 measured crystals. This inverse capacitance wasn't compared with measurements. A k-mesh twice as fine moved it by up to 0.3 m²/F on ten electrodes. VASP repeated it within 0.5 on five of the six stacks that had a value in both codes.", "errors_from_the_lines_bend_and_any_leak_alone": {"permittivity": 0.01, "inverse_capacitance_m2_per_F": 0.06}, "electronic_permittivity": 4.92, "inverse_interface_capacitance_m2_per_F": 11.8, "added_oxide_thickness_A": 4.1}, "bulk_crystal": {"method": "The dielectric response of the film's bulk crystal in r²SCAN+rVV10, along the film's normal, at 0 K and in a fixed cell", "program": "our DFT code", "known_error": "Against measurements, the electronic value was 5% too high on average (41 crystals). The static one was a median of 5% off (43), but up to 60% too high where a mode is soft, and over three times too high in rutile.", "pressure_at_this_lattice_GPa": 1.4, "static_permittivity": 31.9, "electronic_permittivity": 4.93}, "structure": {"about": "As relaxed above. The first 168 atoms are the film's.", "cell_in_the_plane_A": [[-1.781, 9.255], [-7.125, -6.17]], "symbols": "O Hf O O Hf O O Hf O O Hf O O Hf O O Hf O O Hf O O Hf O O Hf O O Hf O O Hf O O Hf O O Hf O O Hf O O Hf O O Hf O O Hf O O Hf O O Hf O O Hf O O Hf O O Hf O O Hf O O Hf O O Hf O O Hf O O Hf O O Hf O O Hf O O Hf O O Hf O O Hf O O Hf O O Hf O O Hf O O Hf O O Hf O O Hf O O Hf O O Hf O O Hf O O Hf O O Hf O O Hf O O Hf O O Hf O O Hf O O Hf O O Hf O O Hf O O Hf O O Hf O O Hf O O Hf O O Hf O O Hf O S W S S W S S W S S W S S W S S W S S W S S W S S W S", "positions_A": "-3.48 -2.00 34.08; -5.28 -0.99 33.29; -5.25 -3.05 32.59; -5.27 -1.00 31.17; -5.28 -3.05 30.42; -3.50 -2.00 29.66; -5.27 -3.10 28.24; -3.50 -2.01 27.50; -5.28 -1.00 26.85; -3.57 -2.01 25.27; -5.28 -0.99 24.56; -5.30 -3.10 23.78; -5.27 -0.97 22.45; -5.28 -3.04 21.65; -3.54 -2.02 20.96; -5.29 -3.00 19.39; -3.50 -2.02 18.71; -5.28 -0.96 17.93; -3.47 -2.05 16.57; -5.28 -0.98 15.80; -5.29 -2.99 15.07; -5.28 -0.98 13.59; -5.28 -3.04 12.93; -3.46 -2.00 12.14; -5.30 1.08 34.09; -7.05 2.09 33.31; -7.07 0.02 32.57; -7.02 2.08 31.19; -7.06 0.05 30.43; -5.28 1.05 29.68; -7.10 0.08 28.21; -5.28 1.07 27.49; -7.01 2.11 26.72; -5.26 0.99 25.29; -7.06 2.10 24.58; -7.11 0.11 23.79; -7.07 2.16 22.32; -7.05 0.05 21.65; -5.27 1.03 20.93; -7.04 0.03 19.42; -5.27 1.07 18.72; -7.10 2.12 17.98; -5.25 1.13 16.54; -7.06 2.11 15.80; -7.01 0.03 15.07; -7.11 2.08 13.66; -7.06 0.05 12.93; -5.30 1.11 12.14; -1.70 1.06 34.09; -3.50 2.11 33.29; -3.52 0.07 32.57; -3.50 2.10 31.13; -3.49 0.04 30.42; -1.67 1.04 29.73; -3.46 0.09 28.22; -1.72 1.07 27.48; -3.53 2.14 26.74; -1.72 1.07 25.34; -3.49 2.11 24.57; -3.43 0.07 23.80; -3.51 2.16 22.38; -3.50 0.04 21.65; -1.78 1.08 20.89; -3.51 0.00 19.43; -1.71 1.08 18.73; -3.47 2.13 18.05; -1.76 1.10 16.49; -3.50 2.11 15.77; -3.53 -0.01 15.06; -3.49 2.07 13.67; -3.50 0.04 12.93; -1.71 1.10 12.12; -3.49 4.15 34.12; -5.27 5.18 33.29; -5.25 3.15 32.57; -5.29 5.19 31.14; -5.28 3.13 30.42; -3.50 4.16 29.68; -5.30 3.14 28.25; -3.49 4.16 27.50; -5.24 5.20 26.77; -3.50 4.18 25.25; -5.28 5.18 24.57; -5.31 3.09 23.88; -5.21 5.14 22.41; -5.28 3.13 21.64; -3.49 4.17 20.84; -5.32 3.08 19.48; -3.50 4.16 18.73; -5.25 5.13 18.02; -3.50 4.14 16.47; -5.27 5.18 15.78; -5.30 3.13 15.01; -5.30 5.21 13.66; -5.29 3.13 12.89; -3.49 4.15 12.17; -7.07 4.14 34.08; -7.05 -4.07 33.30; -8.84 3.14 32.53; -7.06 -4.01 31.18; 0.07 0.04 30.44; -7.10 4.12 29.72; 0.06 0.04 28.15; -7.05 4.16 27.49; -7.07 -4.02 26.74; -7.05 4.19 25.33; -7.06 -4.07 24.58; 0.07 0.03 23.88; -7.11 -4.11 22.36; 0.07 0.04 21.64; -7.03 4.24 20.90; 0.07 0.03 19.52; -7.05 4.16 18.73; -7.06 -4.13 17.98; -7.03 4.18 16.50; -7.07 -4.07 15.80; 0.06 0.05 15.10; -7.02 -4.10 13.65; -8.84 3.13 12.92; -7.03 4.13 12.12; -7.06 -2.03 34.09; -1.72 5.17 33.29; -1.74 3.13 32.57; -1.71 5.17 31.15; -1.72 3.12 30.42; -7.05 -1.99 29.66; -1.73 3.08 28.25; -7.05 -2.01 27.50; -1.72 5.12 26.76; -7.01 -1.96 25.27; -1.72 5.19 24.57; -1.69 3.11 23.87; -1.76 5.14 22.39; -1.72 3.12 21.64; -7.02 -1.99 20.95; -1.64 3.14 19.47; -7.06 -2.00 18.71; -1.77 5.19 18.02; -7.11 -2.03 16.56; -1.72 5.19 15.78; -1.69 3.14 15.01; -1.70 5.22 13.66; -1.71 3.12 12.90; -7.08 -2.05 12.15; -1.72 7.26 34.07; -1.72 -0.98 33.31; -3.49 6.18 32.57; -1.76 -1.01 31.19; -3.49 6.22 30.42; -1.71 7.28 29.73; -3.45 6.23 28.24; -1.72 7.24 27.49; -1.76 -1.02 26.73; -1.71 7.22 25.36; -1.71 -0.98 24.58; -3.49 6.27 23.85; -1.67 -0.98 22.33; -3.49 6.21 21.64; -1.68 7.18 20.91; -3.53 6.29 19.47; -1.72 7.24 18.73; -1.67 -0.94 17.97; -1.71 7.21 16.50; -1.71 -0.99 15.80; -3.50 6.23 15.03; -1.70 -0.94 13.65; -3.49 6.23 12.90; -1.74 7.24 12.11; -4.04 -2.43 6.00; -4.64 5.46 7.58; -4.05 -2.43 9.14; -4.62 0.67 6.00; -3.44 -0.71 7.57; -4.62 0.65 9.14; -5.23 3.74 6.01; -4.04 2.38 7.58; -5.23 3.74 9.16; -1.66 -0.36 6.01; -2.26 7.52 7.58; -1.67 -0.37 9.16; -2.26 2.72 6.01; -1.07 1.35 7.58; -2.25 2.73 9.16; -2.86 5.81 6.01; -1.67 4.44 7.58; -2.86 5.81 9.16; -6.42 -4.48 6.01; -7.01 3.41 7.58; -6.42 -4.47 9.15; -7.01 -1.38 6.00; -5.83 -2.76 7.57; -7.00 -1.38 9.14; -7.60 1.70 6.01; -6.41 0.33 7.57; -7.60 1.70 9.15"}, "run_times": ["structure search with the learned potential PET-MAD and D3 (222 atoms): 477 s on 16 vCPUs (AMD EPYC).", "r²SCAN+rVV10 relaxation of the stack in our DFT code (195 atoms): 1,216 s on 32 vCPUs (AMD EPYC).", "r²SCAN+rVV10 gating of the stack with frozen ions in our DFT code (195 atoms): 840 s on 32 vCPUs (AMD EPYC).", "r²SCAN+rVV10 gating of the stack with relaxed ions in our DFT code (195 atoms): 16,690 s on 60 vCPUs (Intel Xeon).", "r²SCAN+rVV10 dielectric response of the bulk crystal in our DFT code (3 atoms): 16 s on 16 vCPUs (AMD EPYC)."]}